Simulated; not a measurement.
{"material": "amorphous SiO₂/largely crystalline HfO₂ with an oxide layer of 50% Ge and 50% In", "family": "dipole layers between amorphous silica and largely crystalline hafnia", "design": {"dopant": "In", "codopant": "Ge", "share": 50}, "added_cations_1e14_per_cm2": {"Ge": 3.63, "In": 3.63}, "method": "Learned potentials made this structure. NEP89 quenched the two films, and PET-MAD relaxed them, and then, with every mass set to 25 u, melted the middle of the stack at 5000 K, held it at 3200 K for 4.5 ps, cooled it to 1400 K in 9 ps and then to 100 K, and relaxed it. r²SCAN at 500 eV (PAW, Γ point, dipole correction) then relaxed it for up to 12 steps, towards 0.12 eV/Å. Atoms tagged 0 stayed where the potentials put them, and those tagged 2 moved as one body. The undoped stacks' and crystalline oxides' values were calculated beforehand in the DFT code, with the same PAW files. A threshold shift is the vacuum step of a blank, which is the same stack with a layer of HfO₂, less this stack's.", "check_against_measurements": "This method missed its check: for six elements, differences between mean shifts were 0.32 V off, where 0.25 was allowed and predicting no change gives 0.44. That supports a large change's direction, and not its size. The other quantities are unchecked. No measured shift was compared for Ge. No measured shift was compared for In.", "limits": "There is no silicon channel, gate metal or fixed charge, and the layer was put at the interface by hand. The potentials have no explicit long-range electrostatics. PET-MAD's energies favour large dipoles more than r²SCAN's do, so it probably exaggerates differences between layers. The slab's free faces can set its gap. The melt's height is fixed by an assumed volume for each oxide, which the added thickness mostly repeats.", "note": "This is one small glass. Its step scatters from glass to glass by 0.6 to 1.2 V, depending on the layer, so only the mean of many is a prediction. A state's shares are as the DFT code divides it among the atoms, and another division would give other shares.", "zero_of_the_shifts": "The blank only adds HfO₂ to HfO₂, which should shift nothing, yet its vacuum step lies 0.26 ± 0.05 V from that of the stack with no layer, for an unknown cause. So the zero of these shifts is unsure by about that much, and those from the blank were mostly more negative than the measured ones. This layer's mean shift is negative from the blank and positive from the stack with no layer, so the calculation doesn't show which way it moves a threshold.", "threshold_shift_of_all_cells_V": {"mean": -0.031, "standard_error": 0.067, "cells": 126, "mean_from_the_stack_with_no_layer": 0.234}, "r2SCAN": {"vacuum_step_hafnia_less_silica_eV": -1.461, "slab_gap_eV": 3.569, "highest_filled_state_shares": {"O": 0.96, "Si": 0.0, "Hf": 0.03, "Ge": 0.0, "In": 0.01}, "lowest_empty_state_shares": {"O": 0.56, "Si": 0.02, "Hf": 0.06, "Ge": 0.05, "In": 0.3}, "threshold_shift_V": -0.234, "largest_force_left_eV_per_angstrom": 0.108, "dopants": {"Ge": {"effective_coordination_number": 4.05, "oxygen_bond_angstrom": 1.768, "share_of_its_oxygens_on_Si": 0.25, "share_of_its_oxygens_on_Hf": 0.38}, "In": {"effective_coordination_number": 4.09, "oxygen_bond_angstrom": 2.095, "share_of_its_oxygens_on_Si": 0.19, "share_of_its_oxygens_on_Hf": 0.56}}, "Si_O_Si_bridges": 45, "oxygens_on_one_Si": 6, "O_O_bonds": 0}, "structure_from_the_learned_potentials": {"cell_angstrom": [10.5, 10.5, 29.0], "elements": "O O O O O Si Si O O O O O O O Si O O Si O O O Si Si Si Si O O Si O O O Si O Si O O O O O O O Si O O O Si O Si O O Si Si O O Si O Si O O Si Si O O O Si O Si O O Si O Si O O O O Hf Hf O Hf Hf O O O O O O O O Hf O O Hf Hf O Hf O Hf Hf O O O Hf O Hf Hf O Hf O Hf O O O O Hf O Hf Hf O Hf O Hf O Hf O O O O O O O O O O O O O O O Hf Hf Hf O O O O Ge O Ge Ge O O O In O O Ge O O O O O In In O In", "tags": "0001000011000001111000010111010011111001001001101011111011010011100111102112122122111112222121222111112112221121221212221112111222121122212121121111111111111111111111", "positions_angstrom": [[8.595, 2.858, 5.169], [7.49, 2.323, 7.48], [4.572, 2.184, 7.764], [4.192, 6.413, 11.982], [8.938, 7.068, 8.421], [7.246, 3.088, 6.07], [4.482, 1.883, 6.175], [7.182, 4.684, 6.353], [7.158, 4.276, 11.495], [4.717, 0.212, 9.437], [0.291, 10.341, 7.834], [3.583, 8.041, 5.717], [9.866, 8.601, 6.128], [5.073, 6.066, 6.282], [10.054, 2.414, 5.772], [9.938, 4.61, 11.615], [1.974, 5.04, 11.957], [4.544, 1.823, 9.345], [3.112, 2.195, 10.064], [5.875, 2.416, 5.49], [7.478, 7.368, 6.319], [3.532, 6.531, 6.321], [8.811, 2.454, 8.402], [4.327, 7.979, 11.804], [6.568, 6.095, 6.856], [8.737, 3.641, 9.495], [2.248, 10.29, 10.27], [2.486, 1.149, 11.169], [2.935, 6.519, 7.842], [3.506, 4.966, 9.837], [10.207, 0.818, 5.434], [3.209, 9.513, 6.305], [9.717, 6.764, 15.978], [9.508, 7.915, 11.119], [2.686, 0.248, 14.539], [3.748, 0.844, 12.192], [9.017, 1.13, 9.323], [2.65, 5.409, 5.508], [6.499, 6.269, 8.477], [5.714, 2.511, 10.252], [4.184, 0.282, 5.93], [2.167, 3.931, 6.049], [0.988, 5.611, 9.599], [8.343, 9.506, 7.946], [10.048, 2.59, 7.382], [7.621, 7.031, 9.404], [4.465, 3.922, 12.092], [9.527, 10.202, 8.844], [8.504, 6.623, 10.702], [0.786, 3.398, 5.345], [3.51, 5.067, 11.462], [3.733, 10.263, 13.392], [9.856, 9.129, 10.055], [3.997, 8.325, 10.25], [0.651, 5.587, 11.204], [2.064, 4.099, 7.683], [3.498, 9.632, 9.443], [3.345, 8.811, 12.786], [1.741, 9.798, 5.71], [8.675, 3.742, 11.121], [8.673, 8.107, 7.152], [3.147, 9.31, 7.907], [0.324, 7.136, 11.631], [5.844, 8.369, 12.251], [7.102, 9.043, 11.5], [3.262, 2.797, 5.644], [2.335, 5.307, 8.754], [6.978, 8.443, 9.968], [6.293, 2.366, 13.031], [5.877, 3.279, 11.677], [8.528, 8.635, 12.194], [0.245, 10.005, 6.244], [3.884, 2.721, 23.764], [5.096, 3.038, 20.173], [0.1, 4.432, 18.055], [1.443, 2.721, 23.825], [0.881, 9.729, 17.999], [2.592, 4.47, 23.399], [9.092, 7.97, 21.81], [8.907, 1.155, 16.168], [0.004, 6.219, 22.3], [9.133, 9.725, 23.76], [2.611, 6.19, 19.218], [4.953, 7.919, 18.206], [8.421, 0.707, 14.227], [7.661, 0.613, 17.925], [4.01, 2.175, 15.834], [9.132, 2.724, 23.763], [6.691, 2.722, 23.817], [2.591, 0.97, 23.398], [6.372, 0.972, 21.999], [10.27, 6.295, 20.268], [7.838, 4.472, 23.392], [6.26, 9.656, 18.482], [1.443, 9.718, 23.823], [0.006, 2.722, 22.294], [9.095, 0.978, 21.807], [9.43, 4.546, 19.697], [3.466, 0.745, 19.731], [5.082, 7.444, 15.014], [8.83, 2.322, 11.902], [2.682, 3.683, 17.62], [2.591, 7.969, 23.4], [5.114, 4.76, 18.119], [3.531, 4.385, 19.494], [5.254, 6.222, 22.29], [6.368, 4.472, 22.0], [7.839, 7.971, 23.392], [7.88, 8.22, 17.843], [3.656, 0.242, 16.504], [3.844, 0.972, 21.813], [4.754, 0.686, 18.258], [6.692, 6.223, 23.816], [3.885, 9.724, 23.77], [9.042, 7.939, 19.638], [3.843, 7.976, 21.813], [3.676, 7.815, 19.728], [7.841, 0.972, 23.39], [1.12, 0.971, 22.009], [0.007, 9.72, 22.294], [2.431, 9.482, 19.596], [6.421, 4.535, 19.593], [10.355, 2.693, 20.123], [5.254, 2.722, 22.291], [7.885, 3.134, 19.49], [10.15, 1.096, 18.129], [0.135, 7.868, 18.31], [1.118, 4.473, 22.013], [1.445, 6.22, 23.831], [3.887, 6.222, 23.767], [7.683, 8.621, 15.027], [6.692, 9.723, 23.818], [2.645, 5.841, 16.26], [4.968, 9.663, 20.2], [9.089, 4.478, 21.808], [3.841, 4.476, 21.81], [9.133, 6.221, 23.772], [7.685, 9.631, 19.988], [1.12, 7.966, 22.011], [8.762, 0.913, 19.629], [5.253, 9.723, 22.294], [1.053, 2.613, 18.336], [10.184, 9.78, 19.995], [6.37, 7.973, 22.001], [1.252, 1.613, 12.066], [5.561, 9.831, 16.476], [7.746, 1.268, 12.77], [2.395, 9.193, 16.843], [3.131, 4.021, 15.885], [8.839, 8.205, 16.308], [2.054, 3.747, 14.583], [9.832, 9.677, 16.448], [2.232, 0.96, 17.917], [5.866, 2.892, 15.282], [5.224, 10.218, 14.063], [7.67, 2.682, 16.003], [5.968, 8.894, 15.034], [7.9, 5.919, 19.438], [4.762, 4.631, 15.434], [0.195, 1.933, 15.796], [2.456, 2.635, 19.864], [7.058, 0.155, 11.607], [4.632, 6.419, 16.706], [0.854, 6.238, 17.164], [5.044, 6.062, 20.269], [1.343, 1.927, 14.092]]}, "structure_after_r2SCAN": {"cell_angstrom": [10.5, 10.5, 29.0], "elements": "O O O O O Si Si O O O O O O O Si O O Si O O O Si Si Si Si O O Si O O O Si O Si O O O O O O O Si O O O Si O Si O O Si Si O O Si O Si O O Si Si O O O Si O Si O O Si O Si O O O O Hf Hf O Hf Hf O O O O O O O O Hf O O Hf Hf O Hf O Hf Hf O O O Hf O Hf Hf O Hf O Hf O O O O Hf O Hf Hf O Hf O Hf O Hf O O O O O O O O O O O O O O O Hf Hf Hf O O O O Ge O Ge Ge O O O In O O Ge O O O O O In In O In", "tags": "0001000011000001111000010111010011111001001001101011111011010011100111102112122122111112222121222111112112221121221212221112111222121122212121121111111111111111111111", "positions_angstrom": [[8.595, 2.858, 5.169], [7.49, 2.323, 7.48], [4.572, 2.184, 7.764], [4.08, 6.463, 12.018], [8.938, 7.068, 8.421], [7.246, 3.088, 6.07], [4.482, 1.883, 6.175], [7.182, 4.684, 6.353], [7.115, 4.306, 11.461], [4.676, 0.234, 9.466], [0.291, 10.341, 7.834], [3.583, 8.041, 5.717], [9.866, 8.601, 6.128], [5.073, 6.066, 6.282], [10.054, 2.414, 5.772], [9.898, 4.613, 11.594], [1.924, 5.018, 11.936], [4.498, 1.84, 9.336], [3.036, 2.232, 9.978], [5.875, 2.416, 5.49], [7.478, 7.368, 6.319], [3.532, 6.531, 6.321], [8.811, 2.454, 8.402], [4.257, 8.017, 11.797], [6.568, 6.095, 6.856], [8.714, 3.651, 9.478], [2.188, 10.316, 10.218], [2.381, 1.204, 11.078], [2.935, 6.519, 7.842], [3.498, 4.997, 9.848], [10.207, 0.818, 5.434], [3.209, 9.513, 6.305], [9.485, 6.792, 15.891], [9.483, 7.922, 11.121], [2.531, 0.316, 14.423], [3.636, 0.955, 12.119], [9.022, 1.132, 9.321], [2.65, 5.409, 5.508], [6.499, 6.269, 8.477], [5.657, 2.552, 10.23], [4.184, 0.282, 5.93], [2.167, 3.931, 6.049], [0.974, 5.615, 9.583], [8.343, 9.506, 7.946], [10.048, 2.59, 7.382], [7.612, 7.035, 9.397], [4.438, 3.975, 12.094], [9.527, 10.202, 8.844], [8.483, 6.626, 10.697], [0.786, 3.398, 5.345], [3.461, 5.1, 11.47], [3.621, 10.366, 13.3], [9.842, 9.134, 10.06], [3.951, 8.339, 10.238], [0.614, 5.586, 11.184], [2.064, 4.099, 7.683], [3.462, 9.653, 9.438], [3.266, 8.9, 12.721], [1.741, 9.798, 5.71], [8.628, 3.759, 11.101], [8.673, 8.107, 7.152], [3.147, 9.31, 7.907], [0.297, 7.135, 11.623], [5.788, 8.38, 12.232], [7.056, 9.041, 11.479], [3.262, 2.797, 5.644], [2.335, 5.307, 8.754], [6.952, 8.434, 9.953], [6.212, 2.383, 12.978], [5.829, 3.321, 11.646], [8.481, 8.641, 12.178], [0.245, 10.005, 6.244], [3.493, 2.773, 23.626], [4.717, 3.084, 20.034], [-0.209, 4.498, 17.926], [1.051, 2.773, 23.686], [0.604, 9.782, 17.89], [2.201, 4.522, 23.26], [8.701, 8.022, 21.672], [8.708, 1.204, 16.076], [-0.388, 6.271, 22.162], [8.742, 9.777, 23.622], [2.266, 6.276, 18.999], [4.669, 7.966, 18.09], [8.34, 0.703, 14.143], [7.385, 0.654, 17.775], [3.802, 2.247, 15.756], [8.741, 2.776, 23.624], [6.3, 2.774, 23.679], [2.2, 1.022, 23.259], [5.981, 1.024, 21.861], [9.915, 6.333, 20.127], [7.447, 4.524, 23.253], [5.959, 9.703, 18.357], [1.051, 9.77, 23.685], [-0.386, 2.774, 22.156], [8.703, 1.03, 21.668], [9.088, 4.588, 19.546], [3.159, 0.836, 19.59], [4.862, 7.51, 14.865], [8.756, 2.339, 11.881], [2.38, 3.746, 17.462], [2.2, 8.021, 23.262], [4.798, 4.806, 17.982], [3.181, 4.455, 19.34], [4.862, 6.274, 22.152], [5.976, 4.524, 21.862], [7.447, 8.023, 23.254], [7.61, 8.263, 17.703], [3.39, 0.309, 16.401], [3.453, 1.024, 21.674], [4.485, 0.742, 18.148], [6.3, 6.275, 23.677], [3.494, 9.776, 23.631], [8.727, 7.99, 19.497], [3.452, 8.028, 21.675], [3.354, 7.882, 19.578], [7.45, 1.024, 23.251], [0.729, 1.023, 21.87], [-0.384, 9.772, 22.155], [2.118, 9.559, 19.478], [6.075, 4.578, 19.472], [9.992, 2.74, 19.973], [4.863, 2.774, 22.153], [7.532, 3.176, 19.35], [9.863, 1.133, 18.017], [-0.144, 7.93, 18.209], [0.727, 4.525, 21.874], [1.053, 6.272, 23.692], [3.496, 6.274, 23.628], [7.464, 8.679, 14.911], [6.301, 9.775, 23.68], [2.414, 5.907, 16.106], [4.628, 9.712, 20.068], [8.698, 4.53, 21.669], [3.449, 4.528, 21.672], [8.742, 6.273, 23.633], [7.35, 9.688, 19.861], [0.729, 8.018, 21.873], [8.447, 0.974, 19.496], [4.862, 9.775, 22.156], [0.736, 2.675, 18.154], [9.848, 9.833, 19.874], [5.978, 8.025, 21.863], [1.118, 1.65, 11.941], [5.271, 9.857, 16.354], [7.643, 1.283, 12.708], [2.135, 9.247, 16.744], [2.9, 4.093, 15.745], [8.606, 8.235, 16.188], [1.848, 3.776, 14.435], [9.588, 9.713, 16.335], [1.959, 1.024, 17.794], [5.659, 2.961, 15.199], [5.124, 10.322, 13.932], [7.493, 2.737, 15.852], [5.756, 8.954, 14.91], [7.546, 5.957, 19.306], [4.543, 4.69, 15.288], [0.04, 1.975, 15.764], [2.102, 2.715, 19.716], [6.998, 0.152, 11.546], [4.399, 6.484, 16.554], [0.644, 6.302, 17.081], [4.65, 6.108, 20.127], [1.101, 1.972, 13.972]]}, "run_times": ["melt and quench of 2 cells with the learned potential PET-MAD, 64 runs (166 atoms): 2,093 to 8,731 s each on 4 vCPUs (AMD EPYC, Intel Xeon).", "r²SCAN relaxation, 128 runs (166 atoms): 123 to 1,197 s each on 16 vCPUs (AMD EPYC, Intel Xeon).", "HSE06 single point, 4 runs (166 atoms): 577 to 977 s each on 16 vCPUs (AMD EPYC, Intel Xeon)."]}